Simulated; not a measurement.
{"material": "amorphous Ta₅₄Ti₃₆Bi₁₀ oxide", "nominal_atomic_percent": {"Bi": 3.11, "O": 68.94, "Ta": 16.77, "Ti": 11.18}, "how_its_cells_were_made": "The learned potential PET-MAD-S 1.6 cooled 6 melts of about 100 atoms (starting temperature 4000 to 4400 K) at 87 to 97 K/ps, with its pressure corrected to DFT's, to 45% of their starting temperature, and then to 300 K in a few ps. VASP, in r²SCAN+rVV10 without spin, then relaxed each glass's atoms and volume at 0 K. Springs kept the hot anions from pairing. So fast a quench leaves more disorder than a real glass has, and the composition may really crystallise or unmix.", "cell": "Number 3 of 6. One cell's values scatter about the glass's.", "atoms_in_the_cell": {"Bi": 3, "O": 71, "Ta": 17, "Ti": 12}, "structure": {"method": "A learned potential's quench, last relaxed in r²SCAN+rVV10 by our DFT code.", "cubic_cell_side_angstrom": 11.152, "positions_angstrom": {"Bi": [[7.78, 10.87, 2.84], [2.54, 1.57, 7.36], [7.57, 4.35, 4.56]], "O": [[5.75, 2.85, 6.22], [10.94, 7.26, 10.54], [9.52, 2.41, 8.74], [3.74, 10.49, 10.14], [4.9, 5.22, 5.04], [7.37, 6.42, 5.97], [2.78, 10.77, 3.84], [0.44, 0.9, 2.81], [10.08, 10.73, 4.62], [8.58, 3.5, 2.75], [2.75, 5.37, 0.52], [9.76, 2.05, 6.08], [9.54, 4.43, 5.42], [9.66, 10.93, 7.71], [7.73, 8.71, 1.11], [0.63, 2.7, 7.83], [4.66, 0.59, 7.29], [0.76, 9.0, 4.21], [7.54, 0.6, 4.84], [4.9, 3.2, 3.11], [10.66, 4.5, 9.26], [1.87, 3.65, 10.17], [0.82, 7.64, 7.57], [3.71, 8.58, 2.84], [6.51, 8.13, 3.88], [7.52, 1.06, 7.33], [0.13, 5.13, 6.97], [3.25, 8.41, 5.29], [0.31, 5.09, 0.97], [10.33, 9.8, 1.14], [4.37, 6.54, 9.92], [0.77, 2.2, 0.53], [10.09, 7.18, 5.44], [1.79, 1.21, 9.47], [3.44, 8.5, 8.08], [10.35, 0.81, 10.3], [9.16, 1.05, 1.62], [6.78, 8.11, 7.79], [9.13, 8.38, 3.15], [3.27, 5.82, 7.41], [1.14, 7.44, 2.05], [2.57, 8.17, 11.11], [3.78, 1.36, 1.22], [4.8, 0.82, 4.49], [1.73, 6.15, 9.52], [9.58, 3.56, 0.5], [3.59, 3.48, 8.17], [7.19, 6.42, 9.8], [8.15, 5.86, 3.21], [7.7, 1.66, 10.47], [5.68, 8.62, 10.51], [5.58, 9.73, 5.69], [5.98, 6.56, 1.43], [1.61, 6.5, 5.15], [8.99, 8.77, 9.98], [1.15, 0.62, 5.86], [5.82, 5.2, 7.84], [1.52, 10.76, 0.64], [8.31, 4.38, 7.66], [2.17, 3.52, 2.71], [3.22, 5.98, 3.17], [9.03, 6.54, 1.09], [8.45, 9.26, 5.76], [4.72, 4.19, 10.51], [5.48, 10.53, 2.64], [3.04, 3.52, 5.52], [10.84, 5.25, 3.37], [9.29, 6.77, 8.21], [7.2, 10.47, 9.3], [6.69, 1.55, 2.06], [6.96, 4.18, 0.53]], "Ta": [[10.01, 3.61, 7.21], [0.93, 10.99, 4.26], [2.3, 7.57, 3.52], [3.54, 4.22, 3.85], [4.67, 4.31, 6.69], [5.91, 5.66, 10.95], [3.9, 8.6, 9.92], [0.17, 2.53, 9.71], [3.24, 4.88, 9.52], [8.49, 0.67, 8.92], [2.5, 7.41, 6.81], [6.91, 8.3, 5.82], [10.93, 0.44, 1.02], [9.64, 4.96, 1.95], [4.44, 9.89, 4.1], [11.0, 6.34, 8.77], [7.96, 2.61, 0.88]], "Ti": [[7.55, 6.0, 7.87], [2.74, 0.57, 10.99], [4.94, 1.37, 2.61], [1.67, 3.91, 1.0], [10.96, 5.71, 5.16], [7.38, 7.4, 2.38], [9.99, 8.77, 4.57], [7.21, 8.7, 9.53], [1.42, 6.77, 0.33], [9.49, 8.32, 0.46], [9.04, 0.42, 6.04], [5.86, 0.99, 6.14]]}}, "density": {"method": "The volume that VASP's r²SCAN+rVV10 gave after the learned potential's quench.", "known_error": "It was 4% from the measured density (root mean square) in 45 oxide glasses and dense films.", "g_per_cm3": 6.48}, "thermal_conductivity": {"method": "Calculated by the harmonic theory of Allen and Feldman, in r²SCAN+rVV10 without spin, by our plane-wave PAW DFT code. That relaxed the cell's atoms again at its volume, to 0.003 eV/Å, and found its force constants by perturbation theory, at 500 eV and Γ. They were interpolated to 4×4×4 wavevectors, with the long-ranged forces of the Born charges. A mode's diffusivity sums its couplings to the others by the heat flux, and we gave that sum's delta function a Gaussian's standard deviation of 1.1 meV, which is four spacings of the lower half of the modes. The modes have Bose–Einstein statistics, and the structure is frozen at every temperature. Anharmonicity, the long free paths of sound waves, any electrons' heat and a film's interfaces are left out.", "known_error": "It usually reads low, and it failed its check on films. For about 55 bulk oxide glasses at room temperature, it gave a median 0.8 of the measured value, and 0.65 to 1.1 for eight in ten. About a quarter of those were measured as diffusivities, which we multiplied by our own heat capacities. For 19 oxide and nitride films the median was 0.8 too, but that range was 0.5 to 1.6, and it predicted the changes between one laboratory's films no better than assuming none. In–Zn and In–Ga–Zn oxides read 0.45 to 0.75, and no oxide of Hf or Zr could be checked. Other temperatures are nearly unchecked, and the cold values can be much lower still, as Si₃N₄'s was at 100 K.", "cautions": ["Some of these results are doubtful; see the notes after them."], "at_300_k_w_per_m_k": 0.715, "along_x_y_and_z_at_300_k_w_per_m_k": [0.694, 0.682, 0.769], "by_temperature_w_per_m_k": {"100 K": 0.349, "150 K": 0.483, "200 K": 0.584, "250 K": 0.659, "300 K": 0.715, "400 K": 0.788, "500 K": 0.831, "600 K": 0.858}, "notes_on_the_results": {"cautions": ["In this cell, some interpolated modes away from Γ are imaginary, and are left out."]}}, "dielectric_response": {"method": "Perturbation theory in r²SCAN+rVV10 by our DFT code, on a shifted 2×2×2 mesh, with the ions' part from the harmonic modes at Γ. One soft mode can dominate that part in a cell.", "known_error": "These weren't themselves checked against measurements. In 356 oxide cells both constants were a median 2% above those of a method in VASP, whose static constant erred by about 25% against measured oxides. That one was 1.6 to 1.8 times too high for five of nine films with much La or Zr, and only 0.4 to 0.6 of the four highest measured constants, those of Nb₂O₅, SrTa₂O₆, LaLuO₃ and a bismuth borate.", "electronic_dielectric_constant": 4.67, "static_dielectric_constant": 23.5, "mean_born_charges_e": {"Bi": 4.56, "O": -2.55, "Ta": 6.26, "Ti": 5.07}}, "run_times": ["r²SCAN+rVV10 relaxation, perturbation theory with a field and Allen–Feldman sums in our DFT code (103 atoms): 673 s on 16 vCPUs (AMD EPYC)."]}